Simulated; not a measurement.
{"formula": "La2Ni3PtSi4", "space_group": "P-4m2", "property": "electric field gradients and quadrupole couplings", "method": {"name": "r²SCAN", "program": "our DFT code", "known_error": "These runs use's own PAW data, which differ from the ground state's."}, "notes": ["The gradients are for atoms at rest. Vzz is the tensor's principal value of largest size. A coupling is the size of eQVzz/h, for the isotope's tabulated quadrupole moment Q (Stone, IAEA, INDC(NDS)-0833, 2021). A site's number counts its element's sites in the structure's order.", "Spin–orbit coupling is left out, which can move the gradients at and beside Pt. In our tests it moved some heavy elements' by next to nothing, and Bi's in Bi₂Se₃ by over half.", "We haven't compared a gradient at Pt with measurement, so the known error doesn't cover it."], "caution": "Some of these results are doubtful; see the notes after them.", "structure": {"cell": {"a": 4.097, "c": 9.858}, "sites": [["La", "2g", 0, 0.5, 0.2589], ["Ni", "1a", 0, 0, 0], ["Ni", "2g", 0, 0.5, 0.6183], ["Pt", "1b", 0.5, 0.5, 0], ["Si", "1c", 0.5, 0.5, 0.5], ["Si", "1d", 0, 0, 0.5], ["Si", "2g", 0, 0.5, 0.8666]], "relaxed_in": "r²SCAN", "starting_structure": "a calculated one from the Alexandria database"}, "values": {"sites": {"La": {"Vzz_1e21_V_per_m2": 3.09, "asymmetry": 0.55, "isotope": "139La", "quadrupole_coupling_size_MHz": 15.4, "highest_NQR_line_MHz": 3.19}, "Ni1": {"Vzz_1e21_V_per_m2": 0.41, "asymmetry": 0.0, "isotope": "61Ni", "quadrupole_coupling_size_MHz": 1.59, "highest_NQR_line_MHz": 0.796}, "Ni2": {"Vzz_1e21_V_per_m2": -0.84, "asymmetry": 0.01, "isotope": "61Ni", "quadrupole_coupling_size_MHz": 3.29, "highest_NQR_line_MHz": 1.64}, "Pt": {"Vzz_1e21_V_per_m2": -9.9, "asymmetry": 0.0, "Vzz_axis": "along c"}, "Si1": {"Vzz_1e21_V_per_m2": -4.05, "asymmetry": 0.0}, "Si2": {"Vzz_1e21_V_per_m2": -4.14, "asymmetry": 0.0}, "Si3": {"Vzz_1e21_V_per_m2": -0.23, "asymmetry": 0.27}}}, "ground_state": {"method": "r²SCAN", "program": "our DFT code", "energy_above_hull_meV_per_atom": 14, "magnetic_order": "none"}, "notes_on_the_results": {"notes": ["By Löwdin's projections in our DFT code, Pt's d orbitals hold 8.92 electrons, and dxy + dx²−y² − (dxz + dyz)/2 − dz² is −0.04, with z along the axis of Vzz. These counts move charge from anions to cations, so they compare only between sites with like neighbours, and to about 0.03 electron. A positive imbalance makes Vzz more positive, but uneven p orbitals, which aren't counted, often outweigh it.", "The gradient at Pt is what is left of large parts that cancel.", "The gradient at Ni1 and Ni2 is less sure than the known error says. In our repeats of gradients over 0.3 × 10²¹ V/m² that passed our other checks, our DFT code's and VASP's sizes differed by over a quarter at 17 of 48 sites of Ni, against 4% of the sites of most other elements.", "At La, Ni1, Ni2, Si1, Si2 and Si3, a coarser mesh of k-points may change the gradient by up to a quarter, or by 0.04 × 10²¹ V/m² where it is small."]}, "run_times": {"this_property": ["Our DFT code, r²SCAN single point with electric field gradients (10 atoms, 2,352 k-points): 1.7 min on 4 vCPUs (Intel Xeon).", "Our DFT code, r²SCAN single point with electric field gradients on a coarser k-mesh as a check (10 atoms, 1,152 k-points): 2.0 min on 4 vCPUs (Intel Xeon).", "Our DFT code, r²SCAN single point (10 atoms, 576 k-points): 44 s on 4 vCPUs (AMD EPYC).", "Together these used 18 vCPU-minutes."]}}